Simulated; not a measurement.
{"formula": "Y2Ti4Cu3N3", "space_group": "C2/c", "property": "Bader charges", "method": {"name": "r²SCAN, with Bader's analysis of the density", "program": "our DFT code", "known_error": "In our tests on over 100 crystals, our DFT code's and VASP's mean charges of an element differed by 0.01 e in the median, and by about 0.3 e at most, in perchlorates, where our DFT code's match a calculation with all the electrons."}, "notes": ["A Bader charge is not an oxidation state: in a salt it's usually smaller, and in an alloy it also counts how the atoms share the space.", "Our own script averages the atoms' charges, and gives any maximum of the density on a bond between two like atoms of a non-metal or metalloid to those atoms.", "Electrons between the atoms, as in an electride, count as an atom's unless the density has a maximum there."], "values": {"mean_charges_e": {"Y": 1.66, "Ti": 1.44, "Cu": -1.14, "N": -1.89}, "mean_basin_volumes_Å3": {"Y": 14.5, "Ti": 10.1, "Cu": 19.6, "N": 12.3}}, "structure": {"cell": {"a": 9.253, "b": 5.362, "c": 13.656, "beta": 103.15}, "sites": [["Y", "8f", 0.0415, 0.0818, 0.8796], ["Ti", "8f", 0.1098, 0.4093, 0.081], ["Ti", "8f", 0.2266, 0.4194, 0.4189], ["Cu", "4e", 0, 0.4245, 0.25], ["Cu", "8f", 0.2463, 0.1625, 0.2506], ["N", "4c", 0.25, 0.25, 0], ["N", "8f", 0.0867, 0.2603, 0.5]], "relaxed_in": "r²SCAN", "starting_structure": "a calculated one from the Open Quantum Materials Database"}, "ground_state": {"method": "r²SCAN", "program": "our DFT code", "energy_above_hull_meV_per_atom": 71, "magnetic_order": "none"}, "run_times": {"this_property": ["Our DFT code, r²SCAN single point with Bader charges (24 atoms, 300 k-points): 56 s on 16 vCPUs (Intel Xeon)."]}}